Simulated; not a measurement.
{"formula": "BaSn2F10", "space_group": "C2/c", "property": "electric field gradients and quadrupole couplings", "method": {"name": "r²SCAN", "program": "dft", "known_error": "In our tests on 74 crystals, 83 quadrupole couplings of various elements lay typically 10% from the measured ones, and within 25% four times in five, though small ones can be far off."}, "notes": ["The gradients are for atoms at rest. Vzz is the tensor's principal value of largest size. A coupling is the size of eQVzz/h, for the isotope's tabulated quadrupole moment Q (Stone, IAEA, INDC(NDS)-0833, 2021). A site's number counts its element's sites in the structure's order.", "Spin–orbit coupling is left out, which can move the gradients at and beside Sn. In our tests it moved some heavy elements' by next to nothing, and Bi's in Bi₂Se₃ by over half.", "The remaining notes are on the crystal's structure and ground state.", "The gap of a halide in r²SCAN is typically 25 to 35% too narrow, by our tests."], "caution": "The crystal's structure or ground state is in some doubt; see the notes after the results.", "structure": {"cell": {"a": 14.155, "b": 5.079, "c": 11.171, "beta": 112.46}, "sites": [["Ba", "4e", 0, -0.0512, 0.25], ["Sn", "8f", 0.176, 0.4766, 0.6155], ["F", "8f", 0.0953, 0.154, 0.5707], ["F", "8f", 0.1195, 0.3533, 0.9488], ["F", "8f", 0.0715, 0.3936, 0.1757], ["F", "8f", 0.1949, 0.1256, 0.3934], ["F", "8f", 0.241, 0.3066, 0.7981]], "relaxed_in": "r²SCAN", "starting_structure": "a calculated one from the Open Quantum Materials Database"}, "values": {"sites": {"Ba": {"Vzz_1e21_V_per_m2": -3.54, "asymmetry": 0.52, "Vzz_axis": "at 36° to its shortest bond (to F)", "isotope": "137Ba", "quadrupole_coupling_size_MHz": 20.2, "highest_NQR_line_MHz": 10.6}, "Sn": {"Vzz_1e21_V_per_m2": -8.36, "asymmetry": 0.73}, "F1": {"Vzz_1e21_V_per_m2": 12.3, "asymmetry": 0.21}, "F2": {"Vzz_1e21_V_per_m2": 14.0, "asymmetry": 0.01}, "F3": {"Vzz_1e21_V_per_m2": 12.5, "asymmetry": 0.21}, "F4": {"Vzz_1e21_V_per_m2": 13.8, "asymmetry": 0.13}, "F5": {"Vzz_1e21_V_per_m2": 13.6, "asymmetry": 0.25}}}, "ground_state": {"method": "r²SCAN", "program": "dft", "energy_above_hull_meV_per_atom": 2, "magnetic_order": "none"}, "notes_on_the_results": {"notes": ["The remaining notes are on the crystal's structure and ground state.", "The crystal's relaxation moved far from the starting structure."]}, "run_times": {"this_property": ["r²SCAN single point with electric field gradients (26 atoms, 120 k-points): 11 s on 16 vCPUs (AMD EPYC)."]}}